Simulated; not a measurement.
{"formula": "Pt3Te2", "space_group": "R32", "property": "electron–phonon coupling and superconductivity", "method": {"name": "Harmonic phonons and their coupling to the electrons by linear response in PBEsol, with spin–orbit coupling, and then the isotropic Eliashberg equations, with an assumed μ* of 0.13, the conventional value (arXiv:cond-mat/9604124), which we take at the phonons' root mean square energy", "program": "dft", "known_error": "In our tests on 11 heavy superconductors it gave 0.4 to 3.4 times the measured transition temperatures, and typically 0.8 times."}, "notes": ["The mesh of phonons stands for a supercell 14 Å wide. The electrons' smearing of 0.4 eV, with which the phonons were calculated, can hide a weak charge-density wave. For the sums over the Fermi surface, the phonons and their coupling were interpolated onto a much denser mesh.", "A transition temperature of zero means that none was found down to 0.1 K.", "It's in PBEsol since we don't run r²SCAN's linear response with spin–orbit coupling."], "caution": "Some of these results are doubtful; see the notes after them.", "values": {"electron_phonon_coupling_lambda": 0.25, "lambda_by_the_element_that_moves": {"Pt": 0.16, "Te": 0.08}, "three_lowest_branches_share_of_lambda_percent": 34, "most_strongly_coupled_share_of_the_zone_that_gives_half_of_lambda_percent": 43, "superconducting_temperature_K": 0.0, "superconducting_temperature_at_other_mu_star_K": {"0.10": 0, "0.16": 0}, "superconducting_temperature_anisotropic_K": 0.0, "sommerfeld_coefficient_with_phonon_enhancement_mJ_per_K2_per_mol_of_formula_units": 4.9, "states_of_both_spins_at_fermi_level_per_eV_per_atom": 0.33, "plasma_energy_eV": 3.5, "root_mean_square_fermi_speed_1e6_m_per_s": 0.54, "coupling_weighted_logarithmic_mean_phonon_energy_meV": 11, "coupling_weighted_root_mean_square_phonon_energy_meV": 14, "lambda_times_mean_square_phonon_energy_meV2": 46, "phonon_energy_below_which_half_of_lambda_lies_meV": 11, "highest_phonon_energy_meV": 24}, "structure": {"cell": {"a": 6.756, "c": 8.073}, "sites": [["Pt", "9d", 0.2444, 0, 0], ["Te", "6c", 0, 0, 0.2677]], "relaxed_in": "r²SCAN", "starting_structure": "a calculated one from the Alexandria database"}, "ground_state": {"method": "r²SCAN", "program": "dft", "energy_above_hull_meV_per_atom": 42, "magnetic_order": "none"}, "notes_on_the_results": {"notes": ["The values aren't for the structure given, but for the one to which it relaxes again in PBEsol without spin–orbit coupling, where its volume is 2.2% smaller.", "With an eighth of the points on the mesh for the Fermi surface, λ comes out 2% higher. The full mesh's density of states is within 3% of the converged one. The phonons' own mesh wasn't refined. The phonons were calculated directly at none of the wavevectors that would double the primitive cell, so an instability there could be missed."]}, "run_times": {"this_property": ["PBEsol single point, 2 runs (5 atoms): 5 s (108 k-points) and 17 s (896 k-points) on 4 vCPUs (Intel Xeon).", "PBEsol relaxation (5 atoms, 500 k-points, 5 steps): 11 s on 4 vCPUs (Intel Xeon).", "PBEsol+SOC DFPT electron–phonon coupling with its ground state, Boltzmann resistivity and Eliashberg equations (5 atoms, 6×6×6 k-mesh, 3×3×3 q-mesh, 18×18×18 fine k- and q-mesh): 18 min on 60 vCPUs (Intel Xeon).", "Together these used 18 vCPU-hours."]}}